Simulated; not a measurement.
{"fragment": "CH3C(O)NC", "formula": "C3H3NO", "face": "Ru(0001)", "about": "Part of a network of reactions for the thermal atomic layer deposition of Ru on itself. The slab was cut from the crystal at rev-vdW-DF2's lattice (a = 2.711, c = 4.276 Å), and is 6.4 Å thick, with its lowest 50% of atoms held. In rev-vdW-DF2's tests of this slab with Cl, CO and an adatom, a finer k-mesh than the energies' moved an energy of adsorption by up to 0.01 eV (0.5%), a wider cell (where the site was the same) by 0.01 eV (0.6%), and more held layers by 0.07 eV (3.3%), where the percentages are of those energies' mean size.", "method": "Plane-wave PAW DFT. rev-vdW-DF2 made the structures and vibrations, from starts that learned potentials proposed, and r²SCAN+rVV10, optB88-vdW and RPBE are single points on those structures. optB88-vdW is close kin to rev-vdW-DF2, so their agreement shows little, and RPBE has no dispersion, so it binds large fragments too weakly. A star marks what is adsorbed. Each fragment is alone in its cell on a clean face, where a film that grows is crowded and rough. Energies are electronic, with no zero-point energy unless they say so. The slab is Ru64, with its lowest 32 atoms held, in a cell of 1.02 nm² by 25 Å, with a dipole correction. Its k-mesh is 2×2 shifted for structures and 3×3 shifted for energies, which are extrapolated from a Gaussian smearing of 0.2 eV. Each energy had a search for lower electronic states. rev-vdW-DF2's also tested for a magnet, and the other methods have spin only where it found one. Free molecules and solids were relaxed in rev-vdW-DF2 too, in cells and meshes of their own, and each method has one cutoff for them and the slab. Atoms count as bonded within 1.22 times the sum of their covalent radii plus 0.1 Å, and hollows of different stacking aren't told apart. Wavenumbers are with the slab held still, so by the reduced mass the stretch of a bond to one of its atoms is too low, by up to about half where that atom is much the lighter.", "search": "The learned potential PET-MAD relaxed 64 starts, which were made by docking it at random sites. It then tried 32 changes to the lowest. Another learned potential relaxed 96 more starts. DFT relaxed 3 of the proposed structures.", "known_errors": ["Against 9 binding energies of H, O and small molecules on Ru, Rh and Ir, derived from measurements, the mean absolute error was 0.33 eV (29% of the mean size) in rev-vdW-DF2, 0.49 (43%) in r²SCAN+rVV10, 0.33 (29%) in optB88-vdW and 0.29 (25%) in RPBE. In rev-vdW-DF2, all of them were too strong. RPBE's error is mostly that of NH₃ and two alkanes, which it binds too weakly or not at all. In rev-vdW-DF2, 7 differences between them of over 0.2 eV (0.61 on average) were 25% off, and 100% had the right sign. So rev-vdW-DF2 missed our pass mark (0.2 eV and 25%, with differences under 50% off and 85% right in sign). Trends between faces are barely tested. No measured case had a halogen, a precursor or a large ligand, or was on Mo or a compound.", "A random 75 early fragments were searched again, about three times as hard and from another seed. In rev-vdW-DF2 that found a state over 0.1 eV lower (3% of a mean formation energy) in 6 of them, by at most 0.8 eV. The larger ones among them had had about 50 to 65 starts on PET-MAD, where later ones have 112."], "formation_energy_eV": {"reaction": "3 CH4(g) + NH3(g) + H2O(g) → CH3C(O)NC* + 7 H2(g)", "rev-vdW-DF2": 2.95, "r²SCAN+rVV10": 3.32, "optB88-vdW": 2.88, "RPBE": 4.35, "range": "1.47 eV, 44% of their mean size (0.44 eV without RPBE)", "signs": "agree"}, "in_rev-vdW-DF2": {"bonded": "C to 3 Ru; O to 1 Ru", "bonds_to_the_slab_Å": {"C1–Ru(s)": [2.02, 2.03, 2.1], "O8–Ru(s)": [2.08]}, "own_bonds_Å": {"C1–N2": 1.34, "N2–C3": 1.32, "C3–C4": 1.49, "C4–H5": 1.1, "C4–H6": 1.09, "C4–H7": 1.1, "C3–O8": 1.31}, "bader_charge_e": -0.81, "bader_charges_e": {"C1": 0.04, "N2": -1.15, "C3": 1.21, "C4": 0.04, "H5": 0.04, "H6": 0.04, "H7": 0.04, "O8": -1.07}, "work_function_eV": {"clean": 5.3, "with_it": 4.87}, "d_band_centre_of_the_bonded_atoms_when_clean_eV": -1.46, "largest_move_of_a_slab_atom_Å": 0.14, "wavenumbers_cm-1": "21 87 108 149 218 249 301 421 456 550 602 683 903 985 1016 1239 1289 1349 1398 1421 1456 2956 3010 3071", "poses_and_their_eV_above_it_on_the_structures_mesh": [["C to 3 Ru; O to 1 Ru", 0.0], ["C to 3 Ru; N to 1 Ru; O to 1 Ru", 0.11], ["C to 3 Ru; O to 1 Ru", 0.12]], "structure_Å": "C1 0.00 0.00 1.29; N2 -0.17 -0.08 2.61; C3 -1.27 -0.70 2.98; C4 -1.65 -0.88 4.41; H5 -1.76 -1.95 4.63; H6 -0.89 -0.45 5.07; H7 -2.62 -0.41 4.60; O8 -2.09 -1.17 2.08; Ru(s) -1.50 -0.86 0.11; Ru(s) 1.36 -0.85 0.06; Ru(s) -0.07 1.62 0.07"}, "run_times": ["a search for a fragment's poses with the learned potential PET-MAD (72 atoms): 256 s on 16 vCPUs (AMD EPYC).", "relaxations with a learned potential, and not DFT (72 atoms): 36 s on one shared H100.", "rev-vdW-DF2 relaxation of a slab, 4 runs (64 to 72 atoms): 29 to 149 s each on 16 vCPUs (AMD EPYC).", "rev-vdW-DF2 single point on a slab, with a search for lower electronic states, 3 runs (64 to 72 atoms): 18 to 319 s each on 16 vCPUs (AMD EPYC).", "r²SCAN+rVV10 single point on a slab, with a search for lower electronic states, 2 runs (64 to 72 atoms): 115 to 168 s each on 16 vCPUs (AMD EPYC).", "optB88-vdW single point on a slab, with a search for lower electronic states, 2 runs (64 to 72 atoms): 35 to 59 s each on 16 vCPUs (AMD EPYC).", "RPBE single point on a slab, with a search for lower electronic states, 2 runs (64 to 72 atoms): 31 to 38 s each on 16 vCPUs (AMD EPYC).", "rev-vdW-DF2 force constants of an adsorbate by finite differences in the DFT code, 2 runs (72 atoms): 303 to 343 s each on 16 vCPUs (AMD EPYC)."]}